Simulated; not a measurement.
{"formula": "ZnP3O9", "space_group": "Cc", "property": "orbital make-up of the electronic states", "method": {"name": "r²SCAN, with Löwdin's projections of the states", "program": "our DFT code", "known_error": "In our tests on 61 crystals, our DFT code and VASP agreed within 0.05 eV on a centre and 1 point on a share nine times in ten, but another choice of orbitals often changes a share by 10 to 60% of itself, and typically moves a centre by 0.1 eV, or by 0.3 for an early metal's d and 0.7 for a metal's p."}, "notes": ["Our DFT code projects the states on free atoms' orbitals, made orthogonal by Löwdin's method, and our own script averages over energy, so counts and shares are approximate.", "A shell's centre is the mean energy of the middle 80% of its filled states, over all its element's atoms, and its marks are the means around their 10% and 90% points. Its count includes its share of the bonds, so a formally empty shell has one too.", "In our tests against measurement (in arXiv:1505.05245 and arXiv:2007.11150), r²SCAN put the d states of Zn and Cd 1.6 to 3.2 eV too high.", "Energies are from the Fermi level, and states are counted down to −12 eV, or −17 for Zn 3d. A shell may have gaps between its marks, so its centre is a mean and needn't be a level. Weight in a distant band can pull a mark far out, and the centre too.", "Densities of states are of both spins, and are converged to about 5%, except beside narrow peaks and in dips. Those at the Fermi level are averaged over about 0.1 eV, so beside a steep edge they take in its tail.", "The rest of the states lies in shells that aren't named, such as most elements' outer s, or in no orbital, as between the atoms. Most metals' empty p shells aren't projected on, so their neighbours' counts and shares take in part of that weight.", "The remaining notes are on the crystal's structure and ground state.", "r²SCAN can give a metal moments that are too large, or that the real one lacks, and can choose the wrong order."], "caution": "Some of these results are doubtful; see the notes after them.", "structure": {"cell": {"a": 13.198, "b": 6.543, "c": 9.442, "beta": 127.51}, "sites": [["Zn", "4a", 0, 0.2331, 0], ["P", "4a", 0.1394, 0.4147, 0.825], ["P", "4a", 0.2567, 0.0624, 0.7701], ["P", "4a", 0.3579, 0.3951, 0.6727], ["O", "4a", 0.0363, 0.3422, 0.8331], ["O", "4a", 0.096, 0.4877, 0.1527], ["O", "4a", 0.1347, 0.0073, 0.1012], ["O", "4a", 0.2273, 0.4248, 0.4787], ["O", "4a", 0.2359, 0.2346, 0.8709], ["O", "4a", 0.3379, 0.1748, 0.7206], ["O", "4a", 0.3402, 0.0935, 0.4083], ["O", "4a", 0.3644, 0.4504, 0.2943], ["O", "4a", 0.4698, 0.3875, 0.6708]], "relaxed_in": "r²SCAN", "starting_structure": "a calculated one from the Alexandria database"}, "values": {"filled_shells": {"Zn 3d": {"electrons_per_atom": 9.9, "centre_eV": -3.78, "lower_mark_eV": -5.5, "upper_mark_eV": -1.7}, "P 3p": {"electrons_per_atom": 1.1, "centre_eV": -5.89, "lower_mark_eV": -10.5, "upper_mark_eV": -1.8}, "O 2p": {"electrons_per_atom": 5.0, "centre_eV": -3.07, "lower_mark_eV": -7.6, "upper_mark_eV": -0.6}}, "states_at_the_fermi_level_per_eV_per_atom": 0.27, "mean_states_per_eV_per_atom_in_ranges_from_the_fermi_level": {"−1.5 to 0 eV": 0.75, "−0.3 to 0 eV": 0.28, "0 to 0.3 eV": 0.26, "0 to 1.5 eV": 0.052}, "shares_at_the_fermi_level_percent": {"O 2p": 90, "Zn 3d": 6, "P 3p": 1, "the rest": 2}, "states_at_the_fermi_level_per_eV_per_atom_of_its_element": {"Zn 3d": 0.23, "P 3p": 0.012, "O 2p": 0.36}}, "ground_state": {"method": "r²SCAN", "program": "our DFT code", "energy_above_hull_meV_per_atom": 98, "magnetic_order": "ferromagnetic"}, "notes_on_the_results": {"notes": ["What a shell has below the lowest energy that is counted, as in the 2s bands of N, O and F, is left out, so its count can be short. That limit may run through a band here, so the marks and centres of P 3p may depend on it.", "Within 1.5 eV of the Fermi level the density of states, per eV and atom and averaged over about 0.1 eV, is highest (1.06) at −0.60 eV. It stays above half of that from −2.63 to −0.33 eV, which reaches beyond those 1.5 eV. Within 1.5 eV of the Fermi level it is lowest (0.000) at the upper end of that range.", "The remaining notes are on the crystal's structure and ground state.", "The ground state's Fermi level lies about 0.3 eV below a gap of about 5.8 eV, with 2 holes between them for every 26 atoms. The crystal's carriers and moments are those of holes in its anions' p bands. A functional without exact exchange spreads such holes too far, and so can a hybrid on the same symmetric structure. A real crystal would probably trap them, on single anions or in bonds between two, and not be a magnetic metal."]}, "run_times": {"this_property": ["Our DFT code, r²SCAN single point with density of states (26 atoms, 7×7×7 k-mesh, 12×12×12 k-mesh for the density of states, spin-polarised): 8.3 min on 16 vCPUs (AMD EPYC)."]}}